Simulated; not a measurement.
{"formula": "Ca(OH)Cl·4H2O", "space_group": "P-1", "property": "electric field gradients and quadrupole couplings", "method": {"name": "r²SCAN+rVV10", "program": "dft", "known_error": "In our tests on 74 crystals, 83 quadrupole couplings of various elements lay typically 10% from the measured ones, and within 25% four times in five, though small ones can be far off."}, "notes": ["The gradients are for atoms at rest. Vzz is the tensor's principal value of largest size. A coupling is the size of eQVzz/h, for the isotope's tabulated quadrupole moment Q (Stone, IAEA, INDC(NDS)-0833, 2021). A site's number counts its element's sites in the structure's order.", "Our tests had no ²H. Where water or a CH₃, NH₃ or NH₄ group turns, a measured coupling is an average, and can be far smaller.", "The remaining notes are on the crystal's structure and ground state.", "The gap in r²SCAN+rVV10 is typically 20 to 30% too narrow, by our tests."], "caution": "Some of these results are doubtful; see the notes after them.", "values": {"sites": {"Ca": {"Vzz_1e21_V_per_m2": -2.58, "asymmetry": 0.91, "isotope": "43Ca", "quadrupole_coupling_size_MHz": 2.55, "highest_NQR_line_MHz": 0.497}, "O1": {"Vzz_1e21_V_per_m2": -11.9, "asymmetry": 0.93, "isotope": "17O", "quadrupole_coupling_size_MHz": 7.39, "highest_NQR_line_MHz": 1.98}, "O2": {"Vzz_1e21_V_per_m2": -13.0, "asymmetry": 0.79, "isotope": "17O", "quadrupole_coupling_size_MHz": 8.06, "highest_NQR_line_MHz": 2.21}, "O3": {"Vzz_1e21_V_per_m2": -10.9, "asymmetry": 0.98, "isotope": "17O", "quadrupole_coupling_size_MHz": 6.74, "highest_NQR_line_MHz": 1.79}, "O4": {"Vzz_1e21_V_per_m2": 11.7, "asymmetry": 0.23, "isotope": "17O", "quadrupole_coupling_size_MHz": 7.22, "highest_NQR_line_MHz": 2.14}, "O5": {"Vzz_1e21_V_per_m2": -11.9, "asymmetry": 0.89, "isotope": "17O", "quadrupole_coupling_size_MHz": 7.39, "highest_NQR_line_MHz": 1.99}, "H1": {"Vzz_1e21_V_per_m2": 3.86, "asymmetry": 0.1, "isotope": "2H", "quadrupole_coupling_size_MHz": 0.266, "highest_NQR_line_MHz": 0.207}, "H2": {"Vzz_1e21_V_per_m2": 3.49, "asymmetry": 0.09, "isotope": "2H", "quadrupole_coupling_size_MHz": 0.241, "highest_NQR_line_MHz": 0.186}, "H3": {"Vzz_1e21_V_per_m2": 3.86, "asymmetry": 0.12, "isotope": "2H", "quadrupole_coupling_size_MHz": 0.267, "highest_NQR_line_MHz": 0.208}, "H4": {"Vzz_1e21_V_per_m2": 1.95, "asymmetry": 0.18, "isotope": "2H", "quadrupole_coupling_size_MHz": 0.135, "highest_NQR_line_MHz": 0.107}, "H5": {"Vzz_1e21_V_per_m2": 2.24, "asymmetry": 0.15, "isotope": "2H", "quadrupole_coupling_size_MHz": 0.155, "highest_NQR_line_MHz": 0.122}, "H6": {"Vzz_1e21_V_per_m2": 2.81, "asymmetry": 0.13, "isotope": "2H", "quadrupole_coupling_size_MHz": 0.194, "highest_NQR_line_MHz": 0.152}, "H7": {"Vzz_1e21_V_per_m2": 2.65, "asymmetry": 0.13, "isotope": "2H", "quadrupole_coupling_size_MHz": 0.183, "highest_NQR_line_MHz": 0.143}, "H8": {"Vzz_1e21_V_per_m2": 4.14, "asymmetry": 0.03, "isotope": "2H", "quadrupole_coupling_size_MHz": 0.286, "highest_NQR_line_MHz": 0.216}, "H9": {"Vzz_1e21_V_per_m2": 3.75, "asymmetry": 0.1, "isotope": "2H", "quadrupole_coupling_size_MHz": 0.259, "highest_NQR_line_MHz": 0.201}, "Cl": {"Vzz_1e21_V_per_m2": 1.38, "asymmetry": 0.95, "Vzz_axis": "at 23° to the line to its nearest atom, an H", "isotope": "35Cl", "quadrupole_coupling_size_MHz": 2.73, "highest_NQR_line_MHz": 1.56}}}, "structure": {"cell": {"a": 5.604, "b": 7.389, "c": 7.394, "alpha": 86.84, "beta": 71.74, "gamma": 85.98}, "sites": [["Ca", "2i", 0.1705, 0.476, 0.213], ["O", "2i", 0.125, 0.6593, 0.925], ["O", "2i", 0.1676, 0.657, 0.5032], ["O", "2i", 0.1915, 0.3062, 0.6964], ["O", "2i", 0.4553, 0.3096, 0.3463], ["O", "2i", 0.4618, 0.3362, 0.9209], ["H", "2i", 0.0557, 0.7843, 0.9341], ["H", "2i", 0.1161, 0.1878, 0.7234], ["H", "2i", 0.1279, 0.7818, 0.4681], ["H", "2i", 0.2968, 0.3085, 0.5555], ["H", "2i", 0.2932, 0.6676, 0.8217], ["H", "2i", 0.3149, 0.6678, 0.5493], ["H", "2i", 0.3639, 0.3238, 0.8305], ["H", "2i", 0.4315, 0.1854, 0.3221], ["H", "2i", 0.463, 0.7858, 0.0703], ["Cl", "2i", 0.1637, 0.0072, 0.2129]], "relaxed_in": "r²SCAN+rVV10", "starting_structure": "a guess, made by putting other elements into another crystal's structure, and relaxing or resizing it with learned potentials"}, "ground_state": {"method": "r²SCAN+rVV10", "program": "dft", "energy_above_hull_meV_per_atom": 0, "magnetic_order": "none"}, "notes_on_the_results": {"notes": ["By Löwdin's projections, Cl's p orbital along the axis of Vzz holds 1.87 electrons, and the two across it 1.89 each on average. These counts move charge from anions to cations, so they compare only between sites with like neighbours, and to about 0.03 electron. In our tests an imbalance of under 0.2 electron followed the gradient poorly.", "Where the asymmetry is near 1, Vzz's sign and axis say little."]}, "run_times": {"this_property": ["r²SCAN+rVV10 single point with electric field gradients (32 atoms, 168 k-points): 13 s on 16 vCPUs (Intel Xeon).", "r²SCAN+rVV10 single point (32 atoms, 168 k-points): 15 s on 16 vCPUs (AMD EPYC).", "Together these used 7.5 vCPU-minutes."]}}